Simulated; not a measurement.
{"formula": "Rb2Cd2InCl7", "space_group": "I4/mmm", "property": "spin–orbit splittings at the band edges", "method": {"name": "r²SCAN with spin–orbit coupling", "program": "dft", "known_error": "In our tests on 11 semiconductors with no atom heavier than tellurium, r²SCAN's split-off energies were typically 5% under the measured ones (in Carrier and Wei, arXiv:cond-mat/0403409), while its gaps are usually too narrow, and its spin splittings have had only one test against measurement (Sakano et al., arXiv:1205.3005)."}, "notes": ["The bands, and so the gap, were made self-consistent with spin–orbit coupling, with no atom moved.", "The crystal has an inversion, which with time reversal keeps every level twofold, so no band's spins are split.", "Coordinates of k are in the reciprocal axes of the conventional cell.", "The remaining notes are on the crystal's structure and ground state.", "The gap of a halide in r²SCAN+rVV10 is typically 25 to 35% too narrow, by our tests."], "values": {"r²SCAN_gap_without_the_coupling_eV": 3.0, "r²SCAN_gap_with_the_coupling_eV": 3.0, "valence_top_at": "zone-boundary point k = (0.5, 0, 0.5)", "conduction_bottom_at": "Γ", "valence_spin_splitting_meV": 0, "valence_spin_splitting_coefficient_α_eV_Å": 0, "conduction_spin_splitting_meV": 0, "conduction_spin_splitting_coefficient_α_eV_Å": 0}, "structure": {"cell": {"a": 5.165, "c": 26.176}, "sites": [["Rb", "4e", 0, 0, 0.1794], ["Cd", "4e", 0, 0, 0.4], ["In", "2a", 0, 0, 0], ["Cl", "2b", 0, 0, 0.5], ["Cl", "4e", 0, 0, 0.3023], ["Cl", "8g", 0, 0.5, 0.094]], "relaxed_in": "r²SCAN+rVV10", "starting_structure": "a calculated one from the Alexandria database"}, "ground_state": {"method": "r²SCAN+rVV10", "program": "dft", "energy_above_hull_meV_per_atom": 46, "magnetic_order": "none"}, "notes_on_the_results": {"notes": ["Without the coupling, neither edge is a threefold level that lies clear of the other bands, so no split-off energy is given."]}, "run_times": {"this_property": ["r²SCAN single point, 2 runs (12 atoms): 5 s (25 k-points) and 21 s (100 k-points) on 4 vCPUs (Intel Xeon).", "r²SCAN single point with band energies, 3 runs (12 atoms, 25 k-points): from 7 s (bands at 19 k-points) to 14 s (bands at 6 k-points) on 4 vCPUs (Intel Xeon), summing to 30 s.", "r²SCAN+SOC single point with band energies (12 atoms, 25 k-points, with a search for the band edges over many further k-points): 11 s on 16 vCPUs (Intel Xeon).", "Together these used 6.7 vCPU-minutes."]}}